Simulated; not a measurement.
{"formula": "Ti6MnGa2", "space_group": "P-62m", "property": "magnetic moments under pressure", "method": {"name": "r²SCAN, from cells of slightly less and more volume with the shape and atoms relaxed, at 0 K", "program": "dft", "known_error": "In our tests of r²SCAN on three strongly magnetic metals, the net moment's fall with pressure was within 12% of the measured one in two of them, but three times too small in YFe₂, and in 29 crystals whose d ln m/d ln V was 1 or more, another meta-GGA found no magnetic order in half, and typically differed by a factor of two in the rest."}, "notes": ["The remaining notes are on the crystal's structure and ground state.", "r²SCAN can give a metal moments that are too large, or that the real one lacks, and can choose the wrong order."], "caution": "The crystal's structure or ground state is in some doubt; see the notes after the results.", "structure": {"cell": {"a": 7.347, "c": 3.118}, "sites": [["Ti", "3f", 0.3821, 0, 0], ["Ti", "3g", 0.7389, 0, 0.5], ["Mn", "1a", 0, 0, 0], ["Ga", "2d", "1/3", "2/3", 0.5]], "relaxed_in": "r²SCAN", "starting_structure": "a calculated one from the Alexandria database"}, "values": {"log_moment_slope_with_log_volume": 6.14, "hydrostatic_bulk_modulus_GPa": 100}, "ground_state": {"method": "r²SCAN", "program": "dft", "energy_above_hull_meV_per_atom": 47, "magnetic_order": "antiferromagnetic"}, "notes_on_the_results": {"notes": ["With 2% less and more volume (steps of 0.02 in ln V), and the shape and atoms relaxed, in the same magnetic order, the pressure changes by +2.04 and −1.96 GPa, which is a bulk modulus of 100 GPa. Each 1% of volume changes a by 0.31% and c by 0.37%.", "The integral of the spin density's size, which is 0.67 μB per atom, changes by −13.74% when squeezed and by +10.83% when stretched, so d ln m/d ln V is 6.14.", "The remaining notes are on the crystal's structure and ground state.", "In its magnetic order, a distortion shifts atoms by up to 0.01 Å, which is averaged out in the structure that is given."]}, "run_times": {"this_property": ["r²SCAN relaxation in a fixed cell, 6 runs (18 atoms, 300 k-points, spin-polarised): from 1.7 min (2 steps) to 10 min (4 steps) on 16 vCPUs (Intel Xeon), summing to 28 min."]}}